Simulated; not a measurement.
{"material": "amorphous Si₈₈B₁₂ oxide", "nominal_atomic_percent": {"B": 4.08, "O": 65.99, "Si": 29.93}, "how_its_cells_were_made": "The learned potential PET-MAD-S 1.6 cooled 6 melts of about 100 atoms (starting temperature 4300 to 4500 K) at 120 K/ps, with its pressure corrected to DFT's, to 45% of their starting temperature, and then to 300 K in a few ps. VASP, in r²SCAN+rVV10 without spin, then relaxed each glass's atoms and volume at 0 K. Springs kept the hot anions from pairing. So fast a quench leaves more disorder than a real glass has, and the composition may really crystallise or unmix.", "cell": "Number 2 of 6. One cell's values scatter about the glass's.", "atoms_in_the_cell": {"B": 4, "O": 66, "Si": 30}, "structure": {"method": "A learned potential's quench, last relaxed in r²SCAN+rVV10 by our DFT code.", "cubic_cell_side_angstrom": 11.692, "positions_angstrom": {"B": [[3.98, 7.03, 0.49], [6.83, 0.74, 1.39], [7.78, 4.77, 10.72], [3.61, 11.53, 11.42]], "O": [[3.11, 6.02, 0.83], [9.69, 1.34, 0.13], [1.11, 8.89, 4.28], [2.33, 11.34, 10.97], [0.4, 1.85, 1.23], [5.7, 4.15, 4.58], [8.41, 2.82, 8.47], [7.67, 3.75, 6.25], [4.91, 11.61, 4.7], [9.94, 4.89, 7.28], [4.52, 2.12, 3.33], [0.71, 4.32, 5.82], [11.08, 5.35, 10.37], [9.1, 11.64, 4.66], [9.28, 0.42, 9.06], [1.77, 9.84, 1.38], [4.07, 10.88, 0.84], [2.36, 7.43, 7.68], [11.68, 11.34, 4.76], [3.86, 8.25, 1.04], [9.63, 3.35, 1.66], [0.21, 7.2, 6.0], [4.57, 4.5, 2.29], [10.33, 7.79, 10.84], [0.87, 9.58, 6.78], [0.59, 4.53, 1.63], [8.12, 3.51, 11.16], [6.21, 0.25, 2.49], [2.18, 6.32, 4.73], [11.55, 11.19, 0.1], [10.49, 0.07, 2.38], [4.35, 5.89, 8.95], [10.46, 2.07, 3.92], [4.67, 9.24, 5.59], [8.06, 9.79, 9.03], [2.68, 3.25, 1.1], [10.66, 9.98, 9.38], [5.01, 6.81, 11.29], [1.86, 5.5, 9.42], [4.49, 4.27, 11.21], [0.19, 6.81, 3.16], [3.77, 9.71, 3.18], [10.29, 2.69, 6.56], [5.8, 10.16, 10.15], [11.67, 7.76, 8.56], [8.58, 5.84, 10.96], [10.34, 6.16, 1.18], [2.52, 10.86, 5.21], [0.95, 3.41, 10.89], [7.85, 0.73, 6.94], [10.55, 4.73, 3.55], [7.27, 10.06, 5.65], [4.48, 0.64, 10.74], [0.31, 3.73, 8.38], [2.94, 5.01, 6.96], [6.23, 8.46, 7.7], [6.74, 0.96, 9.43], [0.96, 9.06, 10.69], [6.73, 1.75, 4.68], [9.54, 10.46, 6.99], [6.63, 5.02, 10.03], [7.48, 1.94, 1.49], [3.05, 3.92, 4.52], [8.22, 3.65, 3.77], [5.8, 10.76, 7.65], [6.83, 0.06, 0.22]], "Si": [[5.98, 0.06, 10.55], [8.71, 2.54, 0.61], [1.05, 10.2, 5.26], [4.42, 3.7, 3.69], [2.89, 5.98, 8.26], [5.61, 1.02, 3.78], [3.37, 9.65, 1.64], [2.22, 4.89, 5.51], [0.9, 7.3, 4.51], [9.41, 10.56, 8.61], [0.62, 4.51, 9.76], [3.7, 4.49, 0.92], [3.93, 10.34, 4.65], [8.98, 3.55, 7.14], [5.12, 5.49, 10.33], [8.02, 1.25, 8.49], [1.09, 3.24, 0.79], [8.42, 11.17, 6.04], [10.47, 0.43, 3.96], [1.21, 10.36, 11.63], [11.26, 5.56, 2.36], [10.1, 6.26, 11.28], [11.29, 3.96, 6.95], [0.88, 8.02, 7.26], [7.07, 3.33, 4.83], [9.72, 3.37, 3.28], [11.33, 8.62, 9.88], [5.95, 9.6, 6.5], [10.95, 0.72, 0.96], [6.47, 9.72, 8.75]]}}, "density": {"method": "The volume that VASP's r²SCAN+rVV10 gave after the learned potential's quench.", "known_error": "It was 4% from the measured density (root mean square) in 45 oxide glasses and dense films.", "caution": "Some of these results are doubtful; see the notes after them.", "g_per_cm3": 2.02, "notes_on_the_results": {"caution": ["In this cell, 12% of the volume lies over 2.2 Å from any atom, where silica's cells have under 10%. Such holes can put the density, the conductivity and the dielectric constants far under a dense film's."]}}, "thermal_conductivity": {"method": "Calculated by the harmonic theory of Allen and Feldman, in r²SCAN+rVV10 without spin, by our plane-wave PAW DFT code. That relaxed the cell's atoms again at its volume, to 0.003 eV/Å, and found its force constants by perturbation theory, at 500 eV and Γ. They were interpolated to 4×4×4 wavevectors, with the long-ranged forces of the Born charges. A mode's diffusivity sums its couplings to the others by the heat flux, and we gave that sum's delta function a Gaussian's standard deviation of 1.6 meV, which is four spacings of the lower half of the modes. The modes have Bose–Einstein statistics, and the structure is frozen at every temperature. Anharmonicity, the long free paths of sound waves, any electrons' heat and a film's interfaces are left out.", "known_error": "It usually reads low, and it failed its check on films. For about 55 bulk oxide glasses at room temperature, it gave a median 0.8 of the measured value, and 0.65 to 1.1 for eight in ten. About a quarter of those were measured as diffusivities, which we multiplied by our own heat capacities. For 19 oxide and nitride films the median was 0.8 too, but that range was 0.5 to 1.6, and it predicted the changes between one laboratory's films no better than assuming none. In–Zn and In–Ga–Zn oxides read 0.45 to 0.75, and no oxide of Hf or Zr could be checked. Other temperatures are nearly unchecked, and the cold values can be much lower still, as Si₃N₄'s was at 100 K.", "at_300_k_w_per_m_k": 0.747, "along_x_y_and_z_at_300_k_w_per_m_k": [0.811, 0.595, 0.835], "by_temperature_w_per_m_k": {"100 K": 0.387, "150 K": 0.523, "200 K": 0.62, "250 K": 0.692, "300 K": 0.747, "400 K": 0.824, "500 K": 0.874, "600 K": 0.907}}, "dielectric_response": {"method": "Perturbation theory in r²SCAN+rVV10 by our DFT code, on a shifted 2×2×2 mesh, with the ions' part from the harmonic modes at Γ. One soft mode can dominate that part in a cell.", "known_error": "These weren't themselves checked against measurements. In 356 oxide cells both constants were a median 2% above those of a method in VASP, whose static constant erred by about 25% against measured oxides. That one was 1.6 to 1.8 times too high for five of nine films with much La or Zr, and only 0.4 to 0.6 of the four highest measured constants, those of Nb₂O₅, SrTa₂O₆, LaLuO₃ and a bismuth borate.", "electronic_dielectric_constant": 2.03, "static_dielectric_constant": 3.38, "mean_born_charges_e": {"B": 2.2, "O": -1.55, "Si": 3.12}}, "run_times": ["r²SCAN+rVV10 relaxation, perturbation theory with a field and Allen–Feldman sums in our DFT code (100 atoms): 691 s on 16 vCPUs (AMD EPYC)."]}